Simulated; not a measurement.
{"formula": "GdS", "space_group": "Fm-3m", "property": "magnetic moments under pressure", "method": {"name": "r²SCAN, from cells of slightly less and more volume with the shape and atoms relaxed, at 0 K", "program": "dft", "known_error": "In our tests of r²SCAN on three strongly magnetic metals, the net moment's fall with pressure was within 12% of the measured one in two of them, but three times too small in YFe₂, and in 29 crystals whose d ln m/d ln V was 1 or more, another meta-GGA found no magnetic order in half, and typically differed by a factor of two in the rest."}, "notes": ["The remaining notes are on the crystal's structure and ground state.", "r²SCAN can choose the wrong magnetic order in a metal."], "caution": "The crystal's structure or ground state is in some doubt; see the notes after the results.", "values": {"log_moment_slope_with_log_volume": 0.05, "hydrostatic_bulk_modulus_GPa": 94.2}, "measured": ["Measured: bulk modulus 120 GPa."], "structure": {"cell": {"a": 5.59}, "sites": [["Gd", "4a", 0, 0, 0], ["S", "4b", 0.5, 0.5, 0.5]], "relaxed_in": "r²SCAN", "starting_structure": "a calculated one from the Materials Project"}, "ground_state": {"method": "r²SCAN", "program": "dft", "energy_above_hull_meV_per_atom": 0, "magnetic_order": "antiferromagnetic"}, "notes_on_the_results": {"notes": ["With 2% less and more volume (steps of 0.02 in ln V), and the shape and atoms relaxed, in the same magnetic order, the pressure changes by +1.97 and −1.80 GPa, which is a bulk modulus of 94.2 GPa.", "The integral of the spin density's size, which is 3.65 μB per atom, changes by −0.09% when squeezed and by +0.09% when stretched, so d ln m/d ln V is 0.05.", "The remaining notes are on the crystal's structure and ground state.", "In its magnetic order, a distortion strains the crystal by up to 0.2%, which is averaged out in the structure that is given."]}, "run_times": {"this_property": ["r²SCAN relaxation in a fixed cell, 7 runs (4 atoms, 2,916 k-points, spin-polarised, 1 step): 9 to 15 s each on 16 vCPUs (AMD EPYC), summing to 87 s."]}}